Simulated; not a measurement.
{"formula": "Pb3(B3O7)(NO3)", "space_group": "Pnma", "property": "relaxed structure and ground state", "method": {"name": "PBE+D3", "program": "dft", "in_general": "The crystal is relaxed with density functional theory in a plane-wave PAW code, using PBE+D3, with spin. That is PBE, a GGA functional, with the D3(BJ) correction for dispersion forces. DFT starts from a learned potential's guess (PET-MAD or PET-OMat) where that lies near the starting structure, and from the starting structure too where the guess goes far. A few collinear magnetic orders are tried wherever a moment survives, and the relaxation keeps the starting symmetry unless such an order lowers it. All this is at 0 K, for perfectly ordered crystals, without zero-point energy, spin–orbit coupling or a Hubbard U.", "caveats": ["Spin–orbit coupling, which is left out, may narrow this gap. In our tests on 186 insulators with lead, pooled over methods from PBE and r²SCAN to hybrids and G₀W₀, it took 0.3 eV off the gap in the median, and up to 1.4."]}, "values": {"volume_Å3_per_atom": 13.83, "density_g_per_cm3": 5.85, "formation_energy_eV_per_atom": -1.639, "band_gap_eV": 3.06, "least_direct_gap_eV": 3.09, "magnetic_order": "none"}, "structure": {"cell": {"a": 10.444, "b": 8.089, "c": 11.128}, "sites": [["Pb", "4c", 0.2282, 0.25, 0.0364], ["Pb", "8d", 0.0768, 0.5211, 0.77], ["B", "4c", 0.1606, 0.25, 0.3028], ["B", "8d", 0.1237, 0.0996, 0.4961], ["N", "4c", 0.3883, 0.25, 0.588], ["O", "4c", 0.0562, 0.25, 0.2128], ["O", "4c", 0.1044, 0.25, 0.5558], ["O", "4c", 0.284, 0.25, 0.2381], ["O", "4c", 0.3761, 0.25, 0.7008], ["O", "8d", 0.1028, 0.6144, 0.0318], ["O", "8d", 0.1208, 0.5425, 0.5624], ["O", "8d", 0.1522, 0.0966, 0.3756]], "relaxed_in": "PBE+D3", "starting_structure": "a measured one from the Crystallography Open Database", "before_relaxation": {"space_group": "Pnma", "cell": {"a": 10.348, "b": 7.891, "c": 11.212}, "sites": [["Pb", "4c", 0.2237, 0.25, 0.0362], ["Pb", "8d", 0.0867, 0.5191, 0.7647], ["B", "4c", 0.1539, 0.25, 0.3043], ["B", "8d", 0.1232, 0.0974, 0.4963], ["N", "4c", 0.3838, 0.25, 0.5942], ["O", "4c", 0.0437, 0.25, 0.2223], ["O", "4c", 0.1002, 0.25, 0.5538], ["O", "4c", 0.2734, 0.25, 0.2332], ["O", "4c", 0.3616, 0.25, 0.7012], ["O", "8d", 0.1024, 0.6151, 0.0377], ["O", "8d", 0.1209, 0.5484, 0.561], ["O", "8d", 0.1527, 0.0952, 0.3767]]}}, "measured": ["Measured at an unlisted temperature: a = 10.348 Å, b = 7.891 Å and c = 11.212 Å (Song et al., Inorganic Chemistry, 2013; COD 4335616). The relaxed volume is 2.7% larger. In the measured cell, the relaxed fractional coordinates put every atom within 0.17 Å of its measured place."], "notes_on_the_results": {"notes": ["Relaxed Pb₃(B₃O₇)(NO₃): space group Pnma, 68 atoms in the primitive cell, 13.83 Å³ per atom, 5.85 g/cm³", "Neighbours: Pb1 has 4 O (3 at 2.32 and 1 at 2.66 Å) [PbO₄, all to one side, with angles of 57, 73, 93 and 112°]. Pb2 has 8 O (3 at 2.32 to 2.38 and 5 at 2.95 to 3.12 Å) [1 more O at 3.25 Å]. B1 has 4 O at 1.48 Å. B2 has 3 O (2 at 1.37 and 1 at 1.40 Å). N has 3 O (1 at 1.26 and 2 at 1.27 Å). O1 has 1 B at 1.48 Å and 3 Pb (2 at 2.32 and 1 at 2.66 Å). O2 has 2 B at 1.40 Å (121° apart). O3 has 1 B at 1.48 Å and 3 Pb (1 at 2.32 and 2 at 2.38 Å). O4 and O5 have 1 N at 1.26 to 1.27 Å. O6 has 1 B at 1.37 Å and 2 Pb at 2.32 and 2.36 Å. O7 has 2 B at 1.37 and 1.48 Å (122° apart) and 1 Pb at 2.95 Å. The shortest Pb–B distance is 3.05 Å, Pb–N 3.34 Å and Pb–Pb 3.70 Å.", "Formation energy: −1.639 eV per atom, from fcc Pb (space group Fm-3m), α-rhombohedral B (space group R-3m), N₂ molecules and O₂ molecules.", "Magnetism: no moments survive from a start with parallel spins.", "Band gap (PBE+D3): 3.06 eV, indirect, from Γ to the zone-boundary point k = (0.5, 0, 0.5). The least direct gap is 3.09 eV, at Γ. Spin–orbit coupling, which is left out, may narrow this gap. In our tests on 186 insulators with lead, pooled over methods from PBE and r²SCAN to hybrids and G₀W₀, it took 0.3 eV off the gap in the median, and up to 1.4. Here k is in the reciprocal axes of the conventional cell."]}, "run_times": {"this_calculation": ["The learned potential PET-MAD, first guess at the structure, which DFT may not use (68 atoms): 22 s on 4 vCPUs (Intel Xeon).", "PBE+D3 single point (68 atoms, 12 k-points, spin-polarised): 48 s on 16 vCPUs (Intel Xeon).", "PBE+D3 relaxation, 2 runs (68 atoms): 22 s (54 k-points, 3 steps) and 46 s (12 k-points, 12 steps) on 16 vCPUs.", "PBE+D3 single point with band energies, 2 runs (68 atoms, 12 k-points): 15 s (bands at 18 k-points) and 43 s (bands at 48 k-points) on 16 vCPUs.", "s-dftd3, D3 dispersion energies at several volumes (68 atoms): 1 s on 4 vCPUs (Intel Xeon).", "Together these used 48 vCPU-minutes."]}}